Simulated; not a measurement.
{"formula": "PdAs3", "space_group": "Im-3", "property": "orbital make-up of the electronic states", "method": {"name": "r²SCAN, with Löwdin's projections of the states", "program": "our DFT code", "known_error": "In our tests on 61 crystals, our DFT code and VASP agreed within 0.05 eV on a centre and 1 point on a share nine times in ten, but another choice of orbitals often changes a share by 10 to 60% of itself, and typically moves a centre by 0.1 eV, or by 0.3 for an early metal's d and 0.7 for a metal's p."}, "notes": ["Our DFT code projects the states on free atoms' orbitals, made orthogonal by Löwdin's method, and our own script averages over energy, so counts and shares are approximate.", "A shell's centre is the mean energy of the middle 80% of its filled states, over all its element's atoms, and its marks are the means around their 10% and 90% points. Its count includes its share of the bonds, so a formally empty shell has one too.", "Energies are from the Fermi level, and states are counted down to −12 eV, or −17 for As 4s and As 4p. A shell may have gaps between its marks, so its centre is a mean and needn't be a level. Weight in a distant band can pull a mark far out, and the centre too.", "Densities of states are of both spins, and are converged to about 5%, except beside narrow peaks and in dips. Those at the Fermi level are averaged over about 0.1 eV, so beside a steep edge they take in its tail.", "The rest of the states lies in shells that aren't named, such as most elements' outer s, or in no orbital, as between the atoms. Most metals' empty p shells aren't projected on, so their neighbours' counts and shares take in part of that weight."], "structure": {"cell": {"a": 8.695}, "sites": [["Pd", "8c", 0.25, 0.25, 0.25], ["As", "24g", 0, 0.1436, 0.3558]], "relaxed_in": "r²SCAN", "starting_structure": "a calculated one, made by putting other elements into a structure from the Materials Project or the Crystallography Open Database and relaxing it with the learned potential PET-OMat"}, "values": {"filled_shells": {"Pd 4d": {"electrons_per_atom": 9.0, "centre_eV": -4.19, "lower_mark_eV": -5.8, "upper_mark_eV": -2.6}, "As 4s": {"electrons_per_atom": 1.7, "centre_eV": -11.37, "lower_mark_eV": -14.3, "upper_mark_eV": -5.4}, "As 4p": {"electrons_per_atom": 3.3, "centre_eV": -4.05, "lower_mark_eV": -8.4, "upper_mark_eV": -1.4}}, "states_at_the_fermi_level_per_eV_per_atom": 0.55, "mean_states_per_eV_per_atom_in_ranges_from_the_fermi_level": {"−1.5 to 0 eV": 0.25, "−0.3 to 0 eV": 0.4, "0 to 0.3 eV": 0.54, "0 to 1.5 eV": 0.42}, "shares_at_the_fermi_level_percent": {"As 4p": 56, "Pd 4d": 27, "As 4s": 14, "the rest": 4}, "states_at_the_fermi_level_per_eV_per_atom_of_its_element": {"Pd 4d": 0.59, "As 4s": 0.1, "As 4p": 0.41}}, "ground_state": {"method": "r²SCAN", "program": "our DFT code", "energy_above_hull_meV_per_atom": 49, "magnetic_order": "none"}, "notes_on_the_results": {"notes": ["Within 1.5 eV of the Fermi level the density of states, per eV and atom and averaged over about 0.1 eV, is highest (0.55) at the Fermi level. It stays above half of that from −0.53 to +0.62 eV. Within 1.5 eV of the Fermi level it is lowest (0.058) at the lower end of that range."]}, "run_times": {"this_property": ["Our DFT code, r²SCAN single point with density of states (16 atoms, 6×6×6 k-mesh, 11×11×11 k-mesh for the density of states): 39 s on 16 vCPUs (Intel Xeon)."]}}